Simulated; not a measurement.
{"series": "Core levels after adsorption of NHx on bare cubic TaN(100), distorted", "what_changes": "the number of H", "about": "These values are gathered from the members' own records, and the series may have further members that aren't given here. A pair of members is compared in the methods that have both. The methods disagree on it if two put it in opposite orders, each by more than any stated margin, and it's otherwise too close to tell if one is within that margin. Signs are counted likewise. A percentage is null where the mean size is within the margin. Agreement between methods doesn't show that they're right.", "quantities": [{"quantity": "N 1s binding energy from the Fermi level, in eV", "methods_and_checks": ["Plane-wave PAW DFT in VASP 6.6.1, as the difference of total energies with and without a core hole, corrected on a surface for the hole's periodic images. Each functional takes the same structure, which r²SCAN+rVV10 in our DFT code relaxed, mostly from a learned potential's proposal. Each element's binding energies are tied to one measured line, so the functionals' agreement on their size shows little, and it's their changes between members that test them. The runs have a frozen core, and on our test molecules r²SCAN's 2p shifts of Al, Si, P and S were on average 6 to 7% larger than all-electron PySCF's, by up to 0.6 eV, and some metals' were off by as large a share or more. A small shift whose initial- and final-state parts nearly cancel can be off by a larger one. A member with unlike atoms of an element gives the sort that its note names. Unless the quantity names an element, that atom can be of another element from one member to the next, as the one that binds comes first. Outside metals each face has its own zero, its vacuum level, so a change of binding energy between faces includes that of their potentials, and spectra wouldn't show it as it stands. Members can differ in their site and coverage, and their own records have the known errors."], "members": [{"member": "N", "note": "1s of N, bonded to Ta of the surface; its own record has a doubt; its sort is unchecked against measurements. Here the slab is probably too thin or too distorted, so Ta's lines may be off by 0.8 eV, which can be most of a shift, and others are less sure.", "r²SCAN": 394.87, "RPBE": 394.87, "PBEsol": 395.02}, {"member": "NH2", "note": "1s of N in NH2, bonded to 2 H, and to 2 Ta of the surface; its own record has a doubt; its sort is unchecked against measurements. Here the slab is probably too thin or too distorted, so Ta's lines may be off by 0.8 eV, which can be most of a shift, and others are less sure.", "r²SCAN": 398.6, "RPBE": 398.59, "PBEsol": 398.63}, {"member": "NH3", "note": "1s of N in NH3, bonded to 3 H, and to Ta of the surface; its own record has a doubt; its sort is unchecked against measurements. Here the slab is probably too thin or too distorted, so Ta's lines may be off by 0.8 eV, which can be most of a shift, and others are less sure.", "r²SCAN": 401.12, "RPBE": 400.99, "PBEsol": 400.96}], "agreement": {"margin": 0.1, "all methods": {"on_each_member's_sign": {"agree": 3, "disagree": 0}, "on_each_pair's_order": {"agree": 3, "disagree": 0}}, "RPBE against r²SCAN": {"on_each_member's_sign": {"agree": 3, "disagree": 0}, "on_each_pair's_order": {"agree": 3, "disagree": 0}, "mean_difference": -0.0467, "mean_absolute_difference_as_percent_of_the_mean_size": 0.0, "mean_absolute_difference_in_changes_between_members_as_percent_of_their_mean_size": 2.1}, "PBEsol against r²SCAN": {"on_each_member's_sign": {"agree": 3, "disagree": 0}, "on_each_pair's_order": {"agree": 3, "disagree": 0}, "mean_difference": 0.00667, "mean_absolute_difference_as_percent_of_the_mean_size": 0.0, "mean_absolute_difference_in_changes_between_members_as_percent_of_their_mean_size": 5.0}}}, {"quantity": "shift from the substrate's own line, of a surface atom that the species has changed, in eV", "methods_and_checks": ["Plane-wave PAW DFT in VASP 6.6.1, as the difference of total energies with and without a core hole, corrected on a surface for the hole's periodic images. Each functional takes the same structure, which r²SCAN+rVV10 in our DFT code relaxed, mostly from a learned potential's proposal. Each element's binding energies are tied to one measured line, so the functionals' agreement on their size shows little, and it's their changes between members that test them. The runs have a frozen core, and on our test molecules r²SCAN's 2p shifts of Al, Si, P and S were on average 6 to 7% larger than all-electron PySCF's, by up to 0.6 eV, and some metals' were off by as large a share or more. A small shift whose initial- and final-state parts nearly cancel can be off by a larger one. A member with unlike atoms of an element gives the sort that its note names. Unless the quantity names an element, that atom can be of another element from one member to the next, as the one that binds comes first. Outside metals each face has its own zero, its vacuum level, so a change of binding energy between faces includes that of their potentials, and spectra wouldn't show it as it stands. Members can differ in their site and coverage, and their own records have the known errors."], "members": [{"member": "N", "note": "4f7/2 of surface Ta bonded to 5 N, and to N of the species; its own record has a doubt; its sort is unchecked against measurements. Here the slab is probably too thin or too distorted, so Ta's lines may be off by 0.8 eV, which can be most of a shift, and others are less sure.", "r²SCAN": -0.89, "RPBE": -1.02, "PBEsol": -1.07}, {"member": "NH2", "note": "4f7/2 of surface Ta bonded to 5 N, and to N of the species; its own record has a doubt; its sort is unchecked against measurements. Here the slab is probably too thin or too distorted, so Ta's lines may be off by 0.8 eV, which can be most of a shift, and others are less sure.", "r²SCAN": -0.24, "RPBE": -0.28, "PBEsol": -0.29}, {"member": "NH3", "note": "4f7/2 of surface Ta bonded to 5 N, and to N of the species; its own record has a doubt; its sort is unchecked against measurements. Here the slab is probably too thin or too distorted, so Ta's lines may be off by 0.8 eV, which can be most of a shift, and others are less sure.", "r²SCAN": -0.13, "RPBE": -0.17, "PBEsol": -0.17}], "agreement": {"margin": 0.1, "all methods": {"on_each_member's_sign": {"agree": 3, "disagree": 0}, "on_each_pair's_order": {"agree": 3, "disagree": 0}}, "RPBE against r²SCAN": {"on_each_member's_sign": {"agree": 3, "disagree": 0}, "on_each_pair's_order": {"agree": 3, "disagree": 0}, "mean_difference": -0.07, "mean_absolute_difference_as_percent_of_the_mean_size": 16.7, "mean_absolute_difference_in_changes_between_members_as_percent_of_their_mean_size": 11.8}, "PBEsol against r²SCAN": {"on_each_member's_sign": {"agree": 3, "disagree": 0}, "on_each_pair's_order": {"agree": 3, "disagree": 0}, "mean_difference": -0.09, "mean_absolute_difference_as_percent_of_the_mean_size": 21.4, "mean_absolute_difference_in_changes_between_members_as_percent_of_their_mean_size": 18.4}}}]}